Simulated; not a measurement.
{"formula": "C18H16N4O", "space_group": "C2/c", "property": "Bader charges", "method": {"name": "r²SCAN+rVV10, with Bader's analysis of the density", "program": "our DFT code", "known_error": "In our tests on over 100 crystals, our DFT code's and VASP's mean charges of an element differed by 0.01 e in the median, and by about 0.3 e at most, in perchlorates, where our DFT code's match a calculation with all the electrons."}, "notes": ["Sites are numbered by element in the order of the structure's list, and are given only where an element's atoms differ by 0.05 e or more.", "A Bader charge is not an oxidation state: in a salt it's usually smaller, and in an alloy it also counts how the atoms share the space.", "Our own script averages the atoms' charges, and gives any maximum of the density on a bond between two like atoms of a non-metal or metalloid to those atoms.", "The remaining notes are on the crystal's structure and ground state.", "In a crystal of molecules, the gap in r²SCAN+rVV10 was typically 35 to 45% narrower than by G₀W₀ in our tests."], "structure": {"cell": {"a": 20.37, "b": 9.306, "c": 8.223, "beta": 112.88}, "sites": [["C", "8f", 0.078, 0.1171, 0.0875], ["C", "8f", 0.0781, 0.3017, 0.9299], ["C", "8f", 0.1201, 0.0814, 0.9989], ["C", "8f", 0.1289, 0.2991, 0.6339], ["C", "8f", 0.1571, 0.215, 0.7854], ["C", "8f", 0.1655, 0.3123, 0.5235], ["C", "8f", 0.2222, 0.1458, 0.8256], ["C", "8f", 0.231, 0.2436, 0.5602], ["C", "8f", 0.2416, 0.3392, 0.2852], ["H", "8f", 0.0157, 0.3565, 0.1759], ["H", "8f", 0.0637, 0.0522, 0.1774], ["H", "8f", 0.0672, 0.4063, 0.8672], ["H", "8f", 0.0772, 0.3494, 0.5978], ["H", "8f", 0.1482, -0.0154, 0.9945], ["H", "8f", 0.1402, 0.3746, 0.4042], ["H", "8f", 0.191, 0.3943, 0.2486], ["H", "8f", 0.2448, 0.0811, 0.9441], ["O", "4e", 0, 0.4196, 0.25], ["N", "8f", 0.0525, 0.2546, 0.0444], ["N", "8f", 0.1197, 0.1998, 0.8974]], "relaxed_in": "r²SCAN+rVV10", "starting_structure": "a measured one from the Crystallography Open Database"}, "values": {"mean_charges_e": {"C": 0.22, "H": 0.16, "O": -1.28, "N": -1.33}, "charges_of_unlike_sites_e": {"C1": 0.45, "C2": 1.01, "C3": 0.32, "C4": -0.02, "C5": 0.34, "C6": -0.04, "C7": -0.01, "C8": -0.02, "C9": -0.03, "H1": 0.62, "H2": 0.08, "H3": 0.19, "H4": 0.1, "H5": 0.12, "H6": 0.07, "H7": 0.06, "H8": 0.06, "N1": -1.29, "N2": -1.38}, "mean_basin_volumes_Å3": {"C": 10.7, "H": 5.5, "O": 19.6, "N": 13.7}}, "ground_state": {"method": "r²SCAN+rVV10", "program": "our DFT code", "energy_above_hull_meV_per_atom": 193, "magnetic_order": "none"}, "notes_on_the_results": {"notes": ["The remaining notes are on the crystal's structure and ground state.", "Its volume ends 7% smaller than in the measured structure from which it began. The calculation leaves out thermal and zero-point expansion."]}, "run_times": {"this_property": ["Our DFT code, r²SCAN+rVV10 single point with Bader charges (78 atoms, 60 k-points): 43 s on 16 vCPUs (AMD EPYC)."]}}